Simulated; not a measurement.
{"formula": "Ba2LaNbO6", "space_group": "C2/m", "property": "Bader charges", "method": {"name": "r²SCAN, with Bader's analysis of the density", "program": "our DFT code", "known_error": "In our tests on over 100 crystals, our DFT code's and VASP's mean charges of an element differed by 0.01 e in the median, and by about 0.3 e at most, in perchlorates, where our DFT code's match a calculation with all the electrons."}, "notes": ["A Bader charge is not an oxidation state: in a salt it's usually smaller, and in an alloy it also counts how the atoms share the space.", "Our own script averages the atoms' charges, and gives any maximum of the density on a bond between two like atoms of a non-metal or metalloid to those atoms.", "The remaining notes are on the crystal's structure and ground state.", "In a wide-gap oxide of Ti, V, Nb, Ta, Mo or W, the gap in r²SCAN is typically 0 to 15% below the measured edge of absorption, by our tests."], "values": {"mean_charges_e": {"Ba": 1.58, "La": 2.1, "Nb": 2.87, "O": -1.35}, "mean_basin_volumes_Å3": {"Ba": 23.7, "La": 17.8, "Nb": 8.9, "O": 14.6}}, "structure": {"cell": {"a": 10.529, "b": 6.093, "c": 6.171, "beta": 125.14}, "sites": [["Ba", "4i", 0.2478, 0, 0.7407], ["La", "2a", 0, 0, 0], ["Nb", "2d", 0, 0.5, 0.5], ["O", "4i", 0.2737, 0, 0.2011], ["O", "8j", 0.0402, 0.2687, 0.3152]], "relaxed_in": "r²SCAN", "starting_structure": "a measured one from the Crystallography Open Database"}, "ground_state": {"method": "r²SCAN", "program": "our DFT code", "energy_above_hull_meV_per_atom": 0, "magnetic_order": "none"}, "run_times": {"this_property": ["Our DFT code, r²SCAN single point with Bader charges (10 atoms, 6×6×6 k-mesh): 11 s on 4 vCPUs (AMD EPYC)."]}}